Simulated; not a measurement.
{"formula": "DyI2Cl", "space_group": "C2/m", "property": "relaxed structure and formation energy", "method": {"name": "r²SCAN+rVV10", "program": "our DFT code", "known_error": "On layered crystals in our tests, it missed measured formation enthalpies by 0.08 eV per atom and volumes by 1.9% on average. Its competing phases and elements may have used any of our builds. Put on one zero, their energies agreed within 0.13 meV per atom in nine of ten, but about one magnetic run in fifty ended in another state."}, "notes": ["A learned potential took the relaxation's first steps, and DFT finished it. No distortion of lower symmetry was looked for, except any that an order of spins or orbitals brings, so the crystal may be unstable against one.", "The values with spin–orbit coupling rest on a further run, with no atom moved. All the others leave it out. In our tests on six compounds, our DFT code and VASP differed by 0.01 eV per atom on average in the coupling's effect on the formation energy.", "The hull is built from a list of measured and predicted phases of these elements, in the same method. Most of those were relaxed by a learned potential and then loosely by DFT, which in a few left the potential's cell as it was.", "Our list of phases has no other structure of this formula, so none was compared.", "Dy is calculated as trivalent, with its 4f electrons held in the core, so their moment and levels are left out. Its PAW file is pslibrary's, regenerated with an added f projector that was set by agreement with VASP.", "Holding 4f in the core leaves false steps in formation energy from one lanthanide to the next. The energy above the hull mostly cancels these steps. A frozen 4f shell overstates the lanthanides' contraction. In our r²SCAN tests against measured cells, insulators' volumes were typically 2% too large with Pr or Nd and 1 to 2% too small with Dy to Tm, against 0.5% too large with Y, La or Lu.", "The gap in r²SCAN+rVV10 is usually too narrow, but the 4f levels that are left out, above all Pr's and Tb's, can really lie inside a wide gap, and make the real one narrower still.", "With spin–orbit coupling a gap in r²SCAN+rVV10 is usually too narrow, so it needn't be nearer the real one than the gap without.", "Its values with spin–orbit coupling are our DFT code's without it, plus the changes that VASP finds in r²SCAN, since our DFT code can't add it with our PAW files that hold 4f electrons in the core."], "structure": {"cell": {"a": 7.473, "b": 12.309, "c": 7.284, "beta": 108.61}, "sites": [["Dy", "4g", 0, 0.1609, 0], ["I", "8j", 0.249, 0.1688, 0.7462], ["Cl", "4i", 0.1931, 0, 0.2127]], "relaxed_in": "r²SCAN+rVV10", "before_relaxation": {"source": "a calculated one, made by putting other elements into a structure from the Materials Project or the Crystallography Open Database and relaxing it with the learned potential PET-OMat", "space_group": "C2/m", "cell": {"a": 7.756, "b": 12.613, "c": 8.212, "beta": 107.42}, "sites": [["Dy", "4g", 0, 0.161, 0], ["I", "8j", 0.2416, 0.1802, 0.7698], ["Cl", "4i", 0.1764, 0, 0.185]]}}, "values": {"formation_energy_eV_per_atom": -1.955, "energy_above_hull_meV_per_atom": 29, "band_gap_eV": 3.2, "gap_is_direct": false, "least_direct_gap_eV": 3.31, "density_g_per_cm3": 4.73, "volume_Å3_per_atom": 39.69, "magnetic_order_without_4f_moments": "none", "formation_energy_with_spin_orbit_eV_per_atom": -1.937, "band_gap_with_spin_orbit_eV": 3.05, "least_direct_gap_with_spin_orbit_eV": 3.16, "dimensions_of_bonding": 2, "is_polar": false, "nearest_neighbours_Å": {"Dy–Cl": 2.64, "Dy–I": 3.01}, "neighbours": {"Dy": "2 Cl at 2.64 Å (83° apart) and 4 I (2 at 3.01 and 2 at 3.02 Å) [DyCl₂I₄ octahedron, angles 83 to 93°]", "I": "2 Dy at 3.01 and 3.02 Å (92° apart)", "Cl": "2 Dy at 2.64 Å (97° apart)"}, "shortest_distances_of_other_pairs_Å": {"Dy–Dy": 3.96}, "lowest_mixture_of_other_formulas": [{"formula": "DyI3", "space_group": "R-3", "share_of_atoms": 0.667, "formation_energy_eV_per_atom": -1.617, "structure_is_by_analogy": true}, {"formula": "DyCl3", "space_group": "Cmcm", "share_of_atoms": 0.333, "formation_energy_eV_per_atom": -2.717, "structure_is_from": "the Materials Project"}], "energy_above_that_mixture_meV_per_atom": 29}, "notes_on_the_results": {"notes": ["Through its 4 I and 2 Cl, Dy shares edges with 3 Dy.", "The strongest bonds, judged by their lengths, form layers, and the shortest contact between those is I–I at 4.11 Å.", "The formation energy is relative to hcp Dy (taken without spin, though weak 5d moments would lower that metal by about 20 meV per atom in r²SCAN with 4f frozen), solid I₂ and Cl₂ molecules.", "No moments survive from a start with parallel spins.", "The band gap is indirect, from the zone-boundary point k = (0, 1, 0) to the zone-boundary point k = (0.5, 0.5, −0.5). The least direct gap lies at the zone-boundary point k = (0, 1, 0). Here k is in the reciprocal axes of the conventional cell.", "In VASP's r²SCAN, the gap with spin–orbit coupling is 3.09 eV, against 3.24 eV without it. Its band edges weren't searched for again with spin–orbit coupling, so its gap with that may be too wide."]}, "run_times": {"relaxation_and_ground_state": ["The learned potential PET-OMat, first guess at the structure, which DFT may not use (8 atoms): 8 s on 4 vCPUs (Intel Xeon).", "Our DFT code, r²SCAN+rVV10 single point (8 atoms, 24 k-points, spin-polarised): 22 s on 4 vCPUs (Intel Xeon Platinum 8375C).", "Our DFT code, r²SCAN+rVV10 relaxation, 2 runs (8 atoms): 13 s (30 k-points, 3 steps) and 32 s (24 k-points, 8 steps) on 4 vCPUs (Intel Xeon 6975P-C).", "Our DFT code, r²SCAN+rVV10 relaxation (8 atoms, 5×5×5 k-mesh, 2 steps): 3 s on one H100 GPU.", "Our DFT code, r²SCAN+rVV10 single point with band energies, 2 runs (8 atoms, 30 k-points): 5 s (bands at 13 k-points) and 25 s (bands at 78 k-points) on 4 vCPUs."]}}